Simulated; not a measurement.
{"formula": "BaPd2InGa", "space_group": "P4/nmm", "property": "plasma frequency and Fermi velocity", "method": {"name": "r²SCAN", "program": "The DFT code and BoltzTraP2 26.3.1", "known_error": "In our tests on 28 metals, its plasma frequencies missed the measured ones by 13% in the median and were mostly too high, most of all in the magnets Fe and FeSn, at 1.7 and 2.6 times the measured."}, "notes": ["BoltzTraP2 interpolated the bands from 228 irreducible k-points. The sums over the Fermi surface are at 300 K, without spin–orbit coupling. The plasma frequency is Drude's, unscreened. All electrons are taken to have one mean free path λ, which isn't calculated. Correlations that make electrons heavier are left out."], "values": {"plasma_frequency_eV": 4.73, "rms_fermi_velocity_1e5_m_per_s": 6.06, "resistivity_times_mean_free_path_1e-16_ohm_m2": 14.0, "lowest_plasma_frequency_eV": 3.72, "highest_plasma_frequency_eV": 5.16, "resistivity_times_mean_free_path_along_best_axis_1e-16_ohm_m2": 11.3, "resistivity_times_mean_free_path_along_worst_axis_1e-16_ohm_m2": 26.2}, "structure": {"origin_choice": 2, "cell": {"a": 4.595, "c": 10.77}, "sites": [["Ba", "2c", 0.25, 0.25, 0.2337], ["Pd", "2a", 0.75, 0.25, 0], ["Pd", "2c", 0.25, 0.25, 0.6484], ["In", "2b", 0.75, 0.25, 0.5], ["Ga", "2c", 0.25, 0.25, 0.8925]], "relaxed_in": "r²SCAN", "starting_structure": "a calculated one from the Open Quantum Materials Database"}, "ground_state": {"method": "r²SCAN", "program": "dft", "energy_above_hull_meV_per_atom": 31, "magnetic_order": "none"}, "notes_on_the_results": {"notes": ["The plasma frequency is 5.16 eV in the ab plane and 3.72 along c, with a root mean square of 4.73. On their own k-mesh, these sums have 0.53 states per eV and atom at the Fermi level.", "The resistivity times λ is 11.3 × 10⁻¹⁶ Ω m² in the ab plane and 26.2 along c, with a harmonic mean of 14.0."]}, "run_times": {"this_property": ["r²SCAN single point with band energies (10 atoms, 196 k-points, bands at 40 k-points): 20 s on 4 vCPUs (AMD EPYC).", "r²SCAN single point with band energies, 4 runs (10 atoms, 196 k-points): from 14 s (bands at 105 k-points) to 21 s (bands at 320 k-points) on 16 vCPUs (AMD EPYC), summing to 65 s.", "BoltzTraP2, band interpolation and Boltzmann transport, 3 runs (10 atoms): from 6 s (9 bands, 105 irreducible k-points) to 7 s (8 bands, 40 irreducible k-points) on 4 vCPUs (AMD EPYC), summing to 19 s.", "Together these used 20 vCPU-minutes."]}}